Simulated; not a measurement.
{"formula": "Sc4Zn2Ga5", "space_group": "P2/m", "property": "plasma frequency and Fermi velocity", "method": {"name": "r²SCAN", "program": "The DFT code and BoltzTraP2 26.3.1", "known_error": "In our tests on 28 metals, its plasma frequencies missed the measured ones by 13% in the median and were mostly too high, most of all in the magnets Fe and FeSn, at 1.7 and 2.6 times the measured."}, "notes": ["BoltzTraP2 interpolated the bands from 2128 irreducible k-points. The sums over the Fermi surface are at 300 K, without spin–orbit coupling. The plasma frequency is Drude's, unscreened. All electrons are taken to have one mean free path λ, which isn't calculated. Correlations that make electrons heavier are left out."], "structure": {"cell": {"a": 6.94, "b": 3.182, "c": 8.954, "beta": 94.33}, "sites": [["Sc", "2m", 0.2213, 0, 0.5621], ["Sc", "2m", 0.3268, 0, 0.1121], ["Zn", "2n", 0.4396, 0.5, 0.367], ["Ga", "1b", 0, 0.5, 0], ["Ga", "2n", 0.0673, 0.5, 0.2991], ["Ga", "2n", 0.314, 0.5, 0.8345]], "relaxed_in": "r²SCAN", "starting_structure": "a calculated one from the Alexandria database"}, "values": {"plasma_frequency_eV": 3.86, "rms_fermi_velocity_1e5_m_per_s": 3.97, "resistivity_times_mean_free_path_1e-16_ohm_m2": 14.6, "lowest_plasma_frequency_eV": 3.16, "highest_plasma_frequency_eV": 4.79, "resistivity_times_mean_free_path_along_best_axis_1e-16_ohm_m2": 10.8, "resistivity_times_mean_free_path_along_worst_axis_1e-16_ohm_m2": 20.0}, "ground_state": {"method": "r²SCAN", "program": "dft", "energy_above_hull_meV_per_atom": 128, "magnetic_order": "none"}, "notes_on_the_results": {"notes": ["The plasma frequency is 4.79 eV along b, 3.44 at 12° from the normal to the bc plane and 3.16 at 12° from c, with a root mean square of 3.86. On their own k-mesh, these sums have 0.65 states per eV and atom at the Fermi level.", "The resistivity times λ is 10.8 × 10⁻¹⁶ Ω m² along b, 16.0 at 24° from [101] and 20.0 at 9° from [10−1], with a harmonic mean of 14.6."]}, "run_times": {"this_property": ["r²SCAN single point with band energies, 8 runs (11 atoms, 240 k-points): from 11 s (bands at 300 k-points) to 48 s (bands at 1,064 k-points) on 16 vCPUs, summing to 2.6 min.", "BoltzTraP2, band interpolation and Boltzmann transport, 4 runs (11 atoms, 8 bands): from 4 s (105 irreducible k-points) to 29 s (2,128 irreducible k-points) on 4 vCPUs (AMD EPYC), summing to 44 s.", "Together these used 45 vCPU-minutes."]}}